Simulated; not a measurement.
{"formula": "Mn2FeTi3(PO4)6", "space_group": "R3", "property": "refractive index and optical absorption", "method": {"name": "r²SCAN+U by independent particles, moved to HSE06's gap, without excitons, local fields, phonons or spin–orbit coupling", "program": "dft", "known_error": "We have no test on magnets, and in our tests on 54 other crystals with direct gaps over 1.2 eV, it missed the refractive index measured below the gap by 3% on average."}, "notes": ["In a magnet one shift for all transitions is crude, and those within an ion's own shell, which colour many such crystals, are missing.", "HSE06 can hold up moments and open a false gap in a compound that is really a metal, as many with one d electron or a mixed valence are.", "The onsets share the error of HSE06's gap. In our tests on 44 magnetic insulators of 3d metals, HSE06 missed the measured gap, mostly an edge of absorption, by 0.7 eV on average, and was usually too wide.", "The remaining notes are on the crystal's structure and ground state.", "In our tests on oxides, the gap in r²SCAN with a U missed measured ones by 0.5 eV on average, and was about as often too wide as too narrow.", "r²SCAN+U can choose the wrong magnetic order, or give one to a crystal that really has none."], "caution": "The crystal's structure or ground state is in some doubt; see the notes after the results.", "structure": {"cell": {"a": 8.612, "c": 20.881}, "sites": [["Mn", "3a", 0, 0, 0.0012], ["Mn", "3a", 0, 0, 0.4967], ["Fe", "3a", 0, 0, 0.1398], ["Ti", "3a", 0, 0, 0.3481], ["Ti", "3a", 0, 0, 0.6421], ["Ti", "3a", 0, 0, 0.8529], ["P", "9b", 0.0372, 0.3693, 0.9105], ["P", "9b", 0.0455, 0.6734, 0.4127], ["O", "9b", 0.0008, 0.1885, 0.3033], ["O", "9b", -0.0068, 0.807, 0.8069], ["O", "9b", 0.0079, 0.2136, 0.1824], ["O", "9b", 0.0245, 0.1842, 0.9185], ["O", "9b", 0.0216, 0.8393, 0.4177], ["O", "9b", 0.1647, 0.6961, 0.3548], ["O", "9b", 0.1631, 0.6974, 0.7365], ["O", "9b", 0.1596, 0.4914, 0.245]], "relaxed_in": "r²SCAN+U (U = 1.7 eV on Mn, 2.5 eV on Fe and 1.4 eV on Ti)", "starting_structure": "a calculated one from the Materials Project"}, "values": {"refractive_index_at_long_wavelengths": 1.9, "electronic_permittivity": 3.63, "refractive_index_at_589_nm": 1.88, "refractive_index_at_589_nm_by_polarisation": {"across c": 1.89, "along c": 1.86}, "birefringence_at_long_wavelengths": 0.131, "birefringence_at_589_nm": 0.033, "abbe_number": null, "onset_of_direct_absorption_at_1_per_μm_eV": 1.1, "onset_above_band_gap_eV": 0.01, "onset_of_direct_absorption_at_10_per_μm_eV": 3.93, "direct_absorption_at_589_nm_per_μm": 0, "efficiency_of_an_ideal_solar_cell_0.5_μm_thick_by_direct_absorption_percent": 11.5}, "ground_state": {"method": "r²SCAN+U", "program": "dft", "energy_above_hull_meV_per_atom": 13, "magnetic_order": "ferromagnetic", "kind_of_order_is_decided_in_this_method": false}, "notes_on_the_results": {"notes": ["Every transition is moved up by 0.50 eV, which makes the least direct gap 1.10 eV, as in HSE06. That is also its band gap, to within 0.02 eV.", "The transition across r²SCAN+U's least direct gap, at Γ, is forbidden or nearly so: its Kane energy 2|p|²/m is under 0.01 eV. The first transition at that point whose mean Kane energy is 1 eV or more lies 2.82 eV higher.", "Up to 8 eV, the mean ε₂, smoothed, has peaks of 1.2 at 1.2 eV and 2.6 at 4.8 eV.", "The mean index rises by 0.0950 from 656 to 486 nm, for an Abbe number of 9.3, which doesn't count, since the crystal absorbs at or near those wavelengths.", "The mean indices, the absorption, its onsets and the efficiency are from n and k averaged over the three principal polarisations, whose permittivities are the eigenvalues of the complex tensor. The electronic permittivity is the mean of those eigenvalues in the static limit, and so needn't be the mean index squared.", "Sunlight (AM1.5G) offers 44.4 mA/cm² above the band gap of 1.09 eV, of which a film 500 nm thick on a mirror, with no reflection at its front, absorbs 16.2. With only the radiative loss of a perfect absorber with that gap, a film's efficiency would be 11.5%.", "The remaining notes are on the crystal's structure and ground state.", "The magnetic order is undecided, since the lowest states are too close to rank with confidence."]}, "run_times": {"this_property": ["HSE06 single point with band energies (36 atoms, 16 k-points, bands at 2 k-points, spin-polarised): 2.2 min on 16 vCPUs (AMD EPYC).", "r²SCAN+U single point with independent-particle optics, 2 runs (36 atoms, 98 k-points, spin-polarised): 2.3 min (1 k-point for the optics, 75 empty bands) and 25 min (130 empty bands) on 16 vCPUs (AMD EPYC).", "Together these used 7.8 vCPU-hours."]}}